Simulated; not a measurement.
{"formula": "IrSi3P3", "space_group": "P2_1", "property": "Seebeck coefficient against doping and temperature", "of": {"carriers": "holes"}, "method": {"name": "Boltzmann equation at a constant relaxation time, on r²SCAN's bands with spin–orbit coupling", "program": "The DFT code and BoltzTraP2 26.3.1", "known_error": "In our only tests with gaps over 1 eV in r²SCAN, on three oxides and TiCoSb, whose gaps reach 2.2 eV, it fell short of all 14 measured coefficients, typically by a third. Our checks add no k-points between the lines that a note describes, so a value can occasionally be off by several times what they show, above all where many bands cross near an edge, as in a supercell."}, "notes": ["Each mass is that of one parabolic band with as many holes and the same conductivity or Seebeck coefficient.", "The values without an axis are for grains of all orientations side by side. In so low a symmetry the axes are the conductivity's principal ones, which are found anew at each doping and temperature.", "While one sign of carrier conducts, the coefficient depends on how the relaxation time changes with energy, and not on its length. The second set of values has scattering in proportion to the density of states, which in doped crystals missed measurements by more, nearly always falling short, and sometimes had the wrong sign.", "The highest power factor is sought among the dopings of 10¹⁷ to 10²¹ per cm³ that give the coefficient the carriers' own sign, and leave the Fermi level within 0.5 eV of the gap.", "Doping only moves the Fermi level in the static crystal's bands, which is crude at 10²¹ per cm³. Phonon drag and polarons are left out, and whether the crystal can be so doped or so heated isn't calculated.", "The remaining notes are on the crystal's structure and ground state.", "The gap in r²SCAN is typically 20 to 30% too narrow, by our tests."], "caution": "The crystal's structure or ground state is in some doubt; see the notes after the results.", "structure": {"cell": {"a": 6.078, "b": 5.884, "c": 13.041, "beta": 90.04}, "sites": [["Ir", "2a", 0.0154, 0, 0.12], ["Ir", "2a", 0.4861, 0.9276, 0.6205], ["Si", "2a", 0.0295, 0.8787, 0.8272], ["Si", "2a", 0.1245, 0.8687, 0.5724], ["Si", "2a", 0.13, 0.8931, 0.2852], ["Si", "2a", 0.34, 0.4292, 0.8185], ["Si", "2a", 0.4161, 0.3021, 0.5489], ["Si", "2a", 0.438, 0.4614, 0.0707], ["P", "2a", 0.0596, 0.4788, 0.5705], ["P", "2a", 0.0955, 0.6177, 0.0523], ["P", "2a", 0.1445, 0.5071, 0.3191], ["P", "2a", 0.3681, 0.0424, 0.7883], ["P", "2a", 0.3866, 0.0744, 0.0729], ["P", "2a", 0.4718, 0.0408, 0.3254]], "relaxed_in": "r²SCAN", "starting_structure": "a guess, made by putting other elements into another crystal's structure, and relaxing or resizing it with learned potentials"}, "values": {"net_doping_per_cm3": [1e+18, 1e+19, 1e+20, 1e+21], "seebeck_coefficient_microvolt_per_K": {"300 K": [612, 415, 230, 73], "600 K": [702, 503, 307, 119], "900 K": [742, 545, 347, 153]}, "seebeck_coefficient_with_scattering_by_density_of_states_microvolt_per_K": {"300 K": [512, 316, 142, 26], "600 K": [628, 430, 237, 67], "900 K": [684, 488, 291, 105]}, "seebeck_coefficient_by_axis_microvolt_per_K": {"best conducting": {"300 K": [605, 409, 229, 73], "600 K": [698, 500, 304, 114], "900 K": [735, 538, 340, 144]}, "second": {"300 K": [629, 432, 241, 78], "600 K": [711, 513, 316, 126], "900 K": [748, 551, 353, 158]}, "third": {"300 K": [608, 410, 214, 65], "600 K": [696, 498, 302, 130], "900 K": [755, 558, 361, 178]}}, "conductivity_over_relaxation_time_1e18_per_ohm_m_s": {"300 K": [0.026, 0.26, 2.4, 18], "600 K": [0.018, 0.18, 1.7, 14], "900 K": [0.013, 0.13, 1.2, 10]}, "conductivity_over_relaxation_time_by_axis_1e18_per_ohm_m_s": {"best conducting": {"300 K": [0.046, 0.45, 4.3, 32], "600 K": [0.031, 0.31, 3.0, 23], "900 K": [0.022, 0.22, 2.1, 17]}, "second": {"300 K": [0.02, 0.2, 2.0, 16], "600 K": [0.015, 0.15, 1.5, 12], "900 K": [0.011, 0.11, 1.1, 9.5]}, "third": {"300 K": [0.011, 0.11, 1.1, 6.1], "600 K": [0.0072, 0.072, 0.69, 5.1], "900 K": [0.0052, 0.052, 0.51, 4.3]}}, "undoped_seebeck_coefficient_microvolt_per_K": {"900 K": -375}, "undoped_seebeck_coefficient_with_scattering_by_density_of_states_microvolt_per_K": {"900 K": -623}, "undoped_seebeck_coefficient_by_axis_microvolt_per_K": {"best conducting": {"900 K": -420}, "second": {"900 K": -313}, "third": {"900 K": -287}}, "undoped_conductivity_over_relaxation_time_1e18_per_ohm_m_s": {"900 K": 0.00066}, "undoped_conductivity_over_relaxation_time_by_axis_1e18_per_ohm_m_s": {"best conducting": {"900 K": 0.0012}, "second": {"900 K": 0.00053}, "third": {"900 K": 0.00024}}, "undoped_carriers_of_each_sign_per_cm3": {"900 K": 1.6e+16}, "fermi_level_below_the_valence_band_top_eV": {"300 K": [-0.11, -0.05, 0.01, 0.12], "600 K": [-0.3, -0.18, -0.06, 0.09], "900 K": [-0.51, -0.33, -0.15, 0.05]}, "conductivity_mass_in_electron_masses": {"300 K": [1.1, 1.1, 1.2, 1.5], "600 K": [1.6, 1.6, 1.6, 2.1], "900 K": [2.2, 2.2, 2.3, 2.7]}, "seebeck_mass_in_electron_masses": {"300 K": [2.5, 2.5, 2.7, 2.5], "600 K": [2.5, 2.5, 2.5, 2.2], "900 K": [2.3, 2.3, 2.3, 2.1]}, "highest_power_factor_over_relaxation_time_1e10_W_per_m_K2_s": {"300 K": 16, "600 K": 24, "900 K": 26}, "doping_at_that_power_factor_per_cm3": {"300 K": 3e+20, "600 K": 4e+20, "900 K": 6e+20}, "seebeck_coefficient_at_that_power_factor_microvolt_per_K": {"300 K": 155, "600 K": 183, "900 K": 191}, "gap_of_these_bands_eV": 1.6}, "ground_state": {"method": "r²SCAN", "program": "dft", "energy_above_hull_meV_per_atom": 31, "magnetic_order": "none"}, "notes_on_the_results": {"notes": ["The bands have a gap of 1.60 eV, against a gap of 1.65 eV without spin–orbit coupling.", "The sums count the calculated bands' states within 1.2 eV of the band edges, with BoltzTraP2's limit on the Fermi function's argument (fd._FD_XMAX) set to 60. For the second set, our script finds the mean squared velocity at each energy in bins of 0.005 meV, on up to eight randomly shifted k-meshes.", "BoltzTraP2 interpolated the bands from 1,833 k-points that symmetry leaves distinct, and misses further points near the edges by about 3 meV. The crystal's lattice planes lie up to 13.0 Å apart, so each k-point near a band edge was put on a line of 16 across the zone, at right angles to those planes. As a check, the sums were repeated with lines of half as many, and with a Fourier series that is smoother from one line to the next, each time with other random shifts. That changes the given tables of Seebeck coefficients and conductivities by 5% or less, with a coefficient's size taken as at least 86 μV/K and at most 500.", "The undoped values hang on the gap, and the coefficient above all on the assumption that electrons and holes have the same relaxation time. At 900 K they hold only for a perfect crystal, since a real one's defects can outnumber so few carriers. At 300 and 600 K so few carriers cross the gap that they aren't given.", "The remaining notes are on the crystal's structure and ground state.", "The crystal lies 31 meV per atom above another structure of this formula, one from our own calculations in space group Cm."]}, "run_times": {"this_property": ["r²SCAN+SOC single point with band energies, 6 runs (28 atoms, 24 k-points): from 34 s (bands at 9 k-points) to 4.7 min (bands at 127 k-points) on 16 vCPUs (Intel Xeon), summing to 18 min.", "r²SCAN+SOC single point with band energies, 7 runs (28 atoms, 24 k-points): from 4.2 min (bands at 195 k-points) to 21 min (bands at 196 k-points) on 16 vCPUs (Intel Xeon), summing to 60 min.", "BoltzTraP2, band interpolation and Boltzmann transport, 3 runs (28 atoms, 38 bands): from 88 s (949 irreducible k-points) to 2.0 min (1,833 irreducible k-points) on 4 vCPUs (AMD EPYC), summing to 5.0 min.", "Together these used 21 vCPU-hours."]}}